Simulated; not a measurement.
{"formula": "BaRh2Ge4S6", "space_group": "Pbca", "property": "point defect", "of": {"defect": "Se on S's site", "site": ["S", "8c", 0.1258, 0.2233, 0.8813]}, "method": {"name": "r²SCAN supercell at one k-point, searched from several starting structures in PBEsol, corrected for its size, and set against HSE06's band edges", "program": "VASP 6.6.1, with our DFT code for the band edges and the permittivity, and pydefect 0.10.1 for the correction"}, "notes": ["An electron that might trap itself beside it wasn't sought. Only the nearest neighbours are listed, so longer bonds may be left out.", "The remaining notes are on the crystal's structure and ground state.", "The gap in r²SCAN is typically 20 to 30% too narrow, by our tests."], "structure": {"cell": {"a": 5.93, "b": 29.333, "c": 5.989}, "sites": [["Ba", "4a", 0, 0, 0], ["Rh", "8c", 0.0126, 0.2005, 0.4953], ["Ge", "8c", 0.0815, 0.6234, 0.9187], ["Ge", "8c", 0.1101, 0.6841, 0.3799], ["S", "8c", 0.0041, 0.5516, 0.0044], ["S", "8c", 0.0119, 0.1135, 0.9625], ["S", "8c", 0.1258, 0.2233, 0.8813]], "relaxed_in": "r²SCAN", "starting_structure": "a measured one from the Crystallography Open Database"}, "values": {"host_band_gap_eV": 2.06, "stable_charges": [0], "transition_levels": [], "formation_energy_with_fermi_level_at_valence_band_top_eV": {"0": 0.09}, "formation_energy_with_fermi_level_in_mid_gap_eV": 0.09, "growth_for_these_energies": {"favours_the_defect": "most", "chemical_potentials_from_elements_at_0_K_eV": {"Se": -0.22, "S": -0.39}, "in_equilibrium_with": ["the phases into which the crystal would decompose, in its place", "solid Rh₂Ge₃S₃ from the Materials Project", "solid Rh₂Ge₃Se₃ from the Materials Project"]}}, "ground_state": {"method": "r²SCAN", "program": "our DFT code", "energy_above_hull_meV_per_atom": 13, "magnetic_order": "none"}, "notes_on_the_results": {"notes": ["Charges from +2 to −2 were calculated, in a supercell of 104 atoms whose images lie 8.4 Å apart. There, at one mean-value k-point, away from Γ, VASP relaxed 17 defect structures with PBEsol, and then, with r²SCAN, the best at each charge that the defect held. A relaxation stops, often at its first step in the second functional, once it is predicted to gain under 4 meV more in the first or 8 meV in the second, and that gain is counted. One that runs out of steps may have up to 50 meV left. The size correction (after Kumagai and Oba) uses a static permittivity of 16.2 to 18.6 by axis. Of three sites it is on the one that is lowest at a charge of 0, by 0.00 and 0.03 eV in PBEsol. Its other charges were started only there, and on another site its levels may differ.", "Aligned by the mean electrostatic potential, HSE06's valence-band top lies 0.27 eV below r²SCAN's, and its conduction-band bottom 0.20 eV above r²SCAN's, whose gap is 1.59 eV with the supercell's settings. Unless it is said below, a deep level stays put while those edges move, so its depth changes by that edge's shift.", "The defect is neutral at every Fermi level, with no level in the gap.", "At a charge of 0, it has 1 Ge at 2.41 Å and 3 Rh at 2.49 to 2.54 Å, where S had 1 Ge at 2.31 Å and 3 Rh at 2.43 to 2.50 Å.", "These energies put the crystal 13 meV per atom above its competing phases of other formulas, which is within the functional's error, so it is taken as level with them, which narrows the chemical potentials' range or fixes them."], "on_the_method": {"known_error": "This sort of defect wasn't checked systematically, but donors' levels deeper than 0.1 eV were 0.4 eV from measured ones on average, and anion vacancies' 0.6 eV; formation energies were 0.5 eV off for Schottky and Frenkel pairs, nearly all in halides, and a like calculation of neutral oxygen vacancies was 0.8 eV off."}}, "run_times": {"this_property": ["Our DFT code, r²SCAN single point (52 atoms, 18 k-points): 15 s on 16 vCPUs (AMD EPYC).", "Our DFT code, HSE06 single point with band energies (52 atoms, 9 k-points, bands at 2 k-points): 5.7 min on 32 vCPUs (AMD EPYC).", "Our DFT code, r²SCAN single point with band energies (52 atoms, 25 k-points, bands at 4 k-points): 20 s on 16 vCPUs (AMD EPYC).", "Our DFT code, r²SCAN DFPT Γ-point phonons, permittivity and Born charges with their ground state (52 atoms, 25 k-points, further k-points of its own for the field's response): 12 min on 16 vCPUs (AMD EPYC).", "pydefect, finite-size charge corrections, 12 runs: 3 to 4 s each on 4 vCPUs (AMD EPYC), summing to 39 s.", "Its runs, timed or not, include those on the perfect crystal, and any on an element, but not those behind its hull of competing phases."]}}